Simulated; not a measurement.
{"formula": "La3PdAu2", "space_group": "Cmmm", "property": "plasma frequency and Fermi velocity", "method": {"name": "r²SCAN", "program": "The DFT code and BoltzTraP2 26.3.1", "known_error": "In our tests on 28 metals, its plasma frequencies missed the measured ones by 13% in the median and were mostly too high, most of all in the magnets Fe and FeSn, at 1.7 and 2.6 times the measured."}, "notes": ["BoltzTraP2 interpolated the bands from 5484 irreducible k-points. The sums over the Fermi surface are at 300 K, without spin–orbit coupling. The plasma frequency is Drude's, unscreened. All electrons are taken to have one mean free path λ, which isn't calculated. Correlations that make electrons heavier are left out."], "values": {"plasma_frequency_eV": 4.25, "rms_fermi_velocity_1e5_m_per_s": 4.71, "resistivity_times_mean_free_path_1e-16_ohm_m2": 14.1, "lowest_plasma_frequency_eV": 3.93, "highest_plasma_frequency_eV": 4.52, "resistivity_times_mean_free_path_along_best_axis_1e-16_ohm_m2": 12.3, "resistivity_times_mean_free_path_along_worst_axis_1e-16_ohm_m2": 16.1}, "structure": {"cell": {"a": 5.253, "b": 15.977, "c": 7.48}, "sites": [["La", "4k", 0, 0, 0.2509], ["La", "8n", 0, 0.3303, 0.2416], ["Pd", "4i", 0, 0.1515, 0], ["Au", "2b", 0.5, 0, 0], ["Au", "2c", 0.5, 0, 0.5], ["Au", "4j", 0, 0.169, 0.5]], "relaxed_in": "r²SCAN", "starting_structure": "a calculated one from the Alexandria database"}, "ground_state": {"method": "r²SCAN", "program": "dft", "energy_above_hull_meV_per_atom": 77, "magnetic_order": "none"}, "notes_on_the_results": {"notes": ["The plasma frequency is 4.52 eV along a, 4.27 along b and 3.93 along c, with a root mean square of 4.25. On their own k-mesh, these sums have 0.81 states per eV and atom at the Fermi level.", "The resistivity times λ is 12.3 × 10⁻¹⁶ Ω m² along a, 14.3 along b and 16.1 along c, with a harmonic mean of 14.1."]}, "run_times": {"this_property": ["r²SCAN single point with band energies, 19 runs (12 atoms, 144 k-points): from 15 s (bands at 50 k-points) to 88 s (bands at 683 k-points) on 16 vCPUs (Intel Xeon), summing to 21 min.", "BoltzTraP2, band interpolation and Boltzmann transport, 5 runs (12 atoms, 10 bands): from 3 s (50 irreducible k-points) to 28 s (2,049 irreducible k-points) on 4 vCPUs (AMD EPYC), summing to 49 s.", "BoltzTraP2, band interpolation and Boltzmann transport (12 atoms, 10 bands, 5,484 irreducible k-points): 90 s on 32 vCPUs (AMD EPYC).", "Together these used 6.4 vCPU-hours."]}}